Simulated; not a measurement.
{"film": "amorphous In–Ga oxide (In:Ga = 1:1)", "defect": "one added H", "series": "Added H atoms in amorphous In–Ga oxide (In:Ga = 1:1), from site to site", "method": "Plane-wave PAW DFT in our DFT code, at the one k-point (¼, ¼, ¼) and at the film's own fixed lattice. r²SCAN found the structures, with the middle of a smooth cutoff at 330 eV in the searches and then at 540 eV. HSE06, DD-PBE0 and HISS are single points at those structures, at 510 eV. DD-PBE0 has 1/ε∞ = 0.275 of exact exchange, by the film's calculated ε∞, and HISS is a double range-separated hybrid. An even number of electrons was relaxed without spin, and then tested for a lower magnetic state in r²SCAN, but in the hybrids only at saddles with a narrow gap. \"HSE06, relaxed\" is no single point, but has each structure converged again in HSE06. At each charge DFT relaxed starting structures about the site, and for a full shell that stayed there a learned potential proposed more. The lowest form at the site was taken, which needn't be the lowest in the cell. Where hops were searched, it then settled, step by step, into any lower minimum that it reaches with its electrons kept, either over less than 0.2 eV or, if that minimum is no hop away, by a way no higher than its lowest hop. Values are for the settled form unless they say otherwise. H was searched throughout one sphere, of radius 3.5 Å about an O, so its forms lie at different places. At +1 it's a hydroxyl. At −1 it was searched as H⁻ on metal, and separately as a hydroxyl beside two electrons that metals trap within 4.2 Å of the H, and a level takes the lower of those in each method unless it says otherwise. That second search mostly began by drawing two metals together as the O between them made way. It had no learned potential, hops or settling, so how fast its form arises is unknown, and charge 0 wasn't started from it. A formation energy has the Fermi level at the conduction edge, counts O from ½O₂ and H from ½H₂ at rest, and has Kumagai and Oba's correction for a charge's images. A level (q/q′) is the Fermi level at which those charges tie. Levels are counted from the same method's conduction edge in the perfect cell, with its atoms at rest, so a negative one is in the gap and a positive one in the band. That edge is at Γ, from a 2×2×2 mesh. Electrons that spread over more than a quarter of the atoms are the band's, and give no value. Atoms' shares and charges, lengths and harmonic wavenumbers are r²SCAN's. A free energy adds the ideal gas and three modes for each atom that comes or goes, and no other change in the film's vibrations or edges. To see whether the glass itself had relaxed, each full shell's form was undone, with any missing O put back in the best of up to 25 holes. A form one hop away wasn't, and may include such a gain. It's the end of one of the lowest few hops, and others may end lower. In, Ga and Zn count as bonded to O within 2.65, 2.35 and 2.5 Å, and to H within 2.45, 2.2 and 2.25. A bond to O is broken or made if it passes that by 0.15 Å on both sides. Coordinates are in Å from the O, the vacant site, the H or the middle of two H.", "film's_making": "The film is modelled by 8 cubic, periodic and stoichiometric cells of 180 atoms, with no surface and no hydrogen of their own. A learned potential cooled each from a melt, at 10 K/ps from 1,900 to 700 K, at no pressure. r²SCAN relaxed the cells to zero pressure, though a cube keeps a shear stress of about 1 GPa, and aged them: it put a vacancy (neutral, and +2) or a proton at each O, or a hydride beside each metal atom, relaxed, undid that and relaxed again, and kept any form that was over 0.04 eV lower with no O–O or metal–metal bond. A wider search can still find lower ones. A sputtered or ALD film isn't made so, and its structure may differ.", "known_errors": "At 34 sites r²SCAN's search was repeated with twice the effort and another seed. Of their 60 forms, 49 kept their energy within 0.05 eV. Seven came out lower, by up to 0.4 eV (about 30% of r²SCAN's gap), and four higher, by up to 0.75. Forms in five compositions were relaxed again in cells eight times as large, in r²SCAN at the lower cutoff and with no new search. Some bare vacancies then gave their electrons to the band, and fell by 0.4 to 1.5 eV (30% of r²SCAN's gap or more), so the small cell can hold forms that a film wouldn't. They were all three neutral ones whose filled level lay within 0.3 eV of the conduction edge, three of 13 from there to 0.7, and seven of nine at +1 within 0.6, but none of 13 deeper forms. With electrons kept at the defect, 39 levels moved by 0.05 eV (root mean square; 4% of that gap), and 81 formation energies by 0.06, but 20 others, in which more than five atoms move over 0.5 Å, by 0.18 (15%). At the same structures, 16 r²SCAN levels differed in VASP by 0.04 eV, and 40 formation energies by 0.07 (root mean squares; 3 and 5% of the gap). From each method's conduction edge, 29 levels lay on average 0.57 eV higher in r²SCAN than in the RPA with G₀W₀'s edge, and 0.40 higher in HSE06 (19 and 14% of G₀W₀'s gap). DD-PBE0's and HISS's differed from the RPA's by 2 and 5% of it (root mean squares), though their gaps are 17% wider. Those tests were made before the hydroxyl was searched at −1. With about twice the starts its energy stayed within 0.05 eV at 17 of 24 sites, fell at six, by up to 0.3 eV (about 25% of r²SCAN's gap), and rose at one, by 0.4. A site then also starts from the whole cell's other minima, which lowered about one in eight, by a median of 0.3 eV and up to 1.2. Others may be missed by as much. In cells eight times as large, 20 forms with two electrons trapped beside one H were relaxed again too. Five of the nine whose filled level lay over r²SCAN's conduction edge or within 0.3 eV of it gave them to the band, but none of 11 deeper ones. With their electrons kept, their levels moved by 0.05 eV (root mean square; 3% of r²SCAN's gap). With the hydroxyl, 13 r²SCAN levels differed in VASP by 0.02 eV (2% of the gap), and 11 lay on average 0.57 eV over the RPA's, HSE06's 0.36 over, DD-PBE0's 0.04 under and HISS's 0.06 over (19, 12, 1 and 2% of G₀W₀'s gap). The correction for images puts its whole charge at the H, which by a model of two point charges lowers its level by about 0.02 eV.", "lab_check": "We found no measured thermodynamic level or formation energy of this defect in an amorphous film, so those and their trends with composition are unchecked. r²SCAN and HSE06 make H a shallow donor in crystalline ZnO, In₂O₃ and β-Ga₂O₃, as H or muonium is observed to be, while DD-PBE0 and HISS put its (+1/−1) level 0.3 eV under β-Ga₂O₃'s conduction edge. In dense amorphous InGaZnO₄ each method makes the lowest H⁺ stabler than the lowest H⁻ up to the conduction edge, in all eight cells, and in HSE06 no neutral atom was stable at any of 58 sites, as measured carriers and muons imply. A hydroxyl beside two trapped electrons, which was searched after that check, is stabler than the cell's lowest H⁺ at the edge in one of them in DD-PBE0 and HISS, and in none in r²SCAN or HSE06. With no bar set, H⁻'s filled level there (at the 50 or so sites where it stood out from the valence band) was on average 27% shallower in HSE06 than a measured state that grows with H but may be OH's, and 3 to 6% deeper in HISS and DD-PBE0. Five of hydrogen's harmonic wavenumbers in crystalline ZnO and In₂O₃ were 5.3% from measured ones in r²SCAN (root mean square, with the stretches' anharmonicity taken out), which just misses our bar of 5%. HSE06's gap of amorphous InGaZnO₄ is 21% under measured ones, and DD-PBE0's and HISS's are 8 to 9% over.", "cell": {"atoms": "In36 Ga36 O108", "side_Å": 13.26, "film's_density_g/cm³": 6.02}, "site": "cell 7, site 87, an O that was chosen at random, apart from its cell's others", "cell's_gap_eV": {"r²SCAN": 1.74, "HSE06": 2.77, "DD-PBE0": 3.71, "HISS": 3.72, "HSE06, relaxed": 2.83}, "calculated_static_permittivity_in_the_correction": 12.9, "charges": [{"charge": "+1", "starting_structures": "58, of which 9 went to another place or bonding", "hydrogen_is": "a hydroxyl", "hydrogen": [{"nearest_O_Å": 0.977, "next_O_Å": 1.9, "between_those_O_Å": 2.76, "nearest_O's_metals": "Ga at 1.92 Å (4 O), Ga at 1.98 Å (4 O)", "Bader_charge_e": 0.61}], "from_the_chosen_site_Å": 2.56, "film's_change": {"furthest_move": "Ga by 0.54 Å", "move_over_0.5_Å": "1 Ga", "bonds_broken": "1 Ga–O", "bonds_made": "2 Ga–O"}, "atoms_within_3.5_Å_xyz": "H 0.00 0.00 0.00; O -0.93 0.23 0.21; O 1.55 0.49 -0.98; Ga -0.82 1.74 1.49; O 1.29 -2.11 0.19; Ga -2.12 -1.27 0.28; Ga 0.30 1.02 -2.28; Ga 1.62 -1.35 -1.44; O 0.10 -1.05 -2.40; O 0.77 2.47 0.96; O -1.32 -2.91 0.02; O -0.68 0.82 3.04; In 2.72 1.70 0.31", "H's_wavenumbers_cm⁻¹": [3501, 1053, 699], "formation_energy_eV": {"r²SCAN": -0.56, "HSE06": -0.36, "DD-PBE0": 0.03, "HISS": 0.03, "HSE06, relaxed": -0.33}, "of_which_the_images'_correction_in_r²SCAN_eV": 0.1}, {"charge": "0", "searched_without": "any start from the hydroxyl beside trapped electrons, which with one electron may be a form too, and the lowest", "starting_structures": "2, of which 2 gave electrons to the conduction band", "no_form": "r²SCAN found none here, and the hybrids weren't tried."}, {"charge": "−1", "searched_as": "H⁻ on metal", "starting_structures": "45, of which 15 went to another place or bonding and 10 gave electrons to the conduction band", "hydrogen_is": "H on metal", "hydrogen": [{"nearest_O_Å": 2.454, "its_metals": "Ga at 1.54 Å (3 O)", "Bader_charge_e": -0.39}], "from_the_chosen_site_Å": 2.9, "film's_change": {"furthest_move": "O by 1.46 Å", "move_over_0.5_Å": "1 O and 1 Ga", "bonds_broken": "2 Ga–O", "bonds_made": "1 In–O"}, "atoms_within_3.5_Å_xyz": "H 0.00 0.00 0.00; Ga -1.23 -0.92 -0.16; O -0.54 2.29 -0.71; Ga -0.05 2.32 1.10; O 0.03 1.10 2.45; O -1.92 -1.02 1.63; O -0.61 -2.64 -0.40; O 2.08 -1.78 -0.29; O 2.21 1.02 -1.37; Ga 0.71 1.92 -2.00; In -0.08 -1.11 2.65; O 0.66 -0.87 -2.71; Ga 2.20 -0.78 -1.85; O -2.49 -0.69 -1.50; O 1.72 2.84 0.80", "H's_wavenumbers_cm⁻¹": [1998, 734, 621], "highest_filled_Kohn–Sham_level_with_over_8%_on_H,_where_near_or_over_the_valence_edge_eV": {"r²SCAN": -1.43, "HSE06": -2.39, "DD-PBE0": -3.32, "HISS": -3.28, "HSE06, relaxed": -2.43}, "formation_energy_eV": {"r²SCAN": 1.19, "HSE06": 0.99, "DD-PBE0": 0.54, "HISS": 0.39, "HSE06, relaxed": 0.96}, "of_which_the_images'_correction_in_r²SCAN_eV": 0.11, "to_add_for_a_free_energy_eV": {"for its H, against 0.05 bar of H₂": {"100 °C": 0.32}}}, {"charge": "−1", "searched_as": "a hydroxyl beside two trapped electrons", "starting_structures": "95, of which 16 went to another place or bonding, 40 gave electrons to the conduction band and 3 trapped their charge elsewhere in the film", "hydrogen_is": "a hydroxyl", "hydrogen": [{"nearest_O_Å": 0.982, "next_O_Å": 1.77, "between_those_O_Å": 2.72, "nearest_O's_metals": "Ga at 2.01 Å (5 O), In at 2.13 Å (5 O), In at 2.44 Å (6 O)", "Bader_charge_e": 0.59}], "trapped_electrons": {"of_the_highest_filled_level": "Ga with 3 O has 22% (and gains 0.61 e), In with 4 O has 20% (and gains 0.58 e)", "closest_of_those_metals": "Ga–In at 2.70 Å, against 3.40 in the perfect film"}, "from_the_chosen_site_Å": 3.1, "film's_change": {"furthest_move": "O by 3.74 Å", "move_over_0.5_Å": "2 O", "bonds_broken": "1 In–O and 2 Ga–O", "bonds_made": "2 In–O and 2 Ga–O"}, "atoms_within_3.5_Å_xyz": "H 0.00 0.00 0.00; O -0.79 -0.05 -0.58; O 0.98 0.11 1.47; Ga -0.17 -1.47 1.82; Ga -1.07 1.79 -1.33; O -1.03 2.21 0.57; In -0.63 -1.90 -1.63; O 1.40 -1.45 -1.61; Ga 0.30 1.88 1.81; O -1.01 -2.51 0.41; O -1.82 -0.52 2.13; In 2.04 0.64 -1.89; In -2.65 0.76 0.78; O 0.15 1.36 -2.61; O 1.60 -2.32 1.68; Ga 2.77 -0.86 1.65; O -2.91 1.13 -1.38", "H's_wavenumbers_cm⁻¹": [3330, 1147, 928], "trapped_electrons'_Kohn–Sham_level_eV": {"r²SCAN": -1.16, "HSE06": -1.83, "DD-PBE0": -2.69, "HISS": -2.46, "HSE06, relaxed": -1.87}, "formation_energy_eV": {"r²SCAN": 1.24, "HSE06": 1.12, "DD-PBE0": 0.75, "HISS": 0.98, "HSE06, relaxed": 1.09}, "of_which_the_images'_correction_in_r²SCAN_eV": 0.09, "to_add_for_a_free_energy_eV": {"for its H, against 0.05 bar of H₂": {"100 °C": 0.45}}, "relaxed_at_+1,_in_r²SCAN_at_the_lower_cutoff": {"over_the_form_given_at_+1_eV": 2.24, "film's_furthest_atom_from_its_first_place_Å": 2.76}}], "level_(+1/−1)_from_the_conduction_edge_eV": {"r²SCAN": 0.87, "HSE06": 0.68, "DD-PBE0": 0.26, "HISS": 0.18, "HSE06, relaxed": 0.65}, "that_level_with_each_form_at_−1_eV": {"searched as H⁻ on metal": {"r²SCAN": 0.87, "HSE06": 0.68, "DD-PBE0": 0.26, "HISS": 0.18, "HSE06, relaxed": 0.65}, "searched as a hydroxyl beside two trapped electrons": {"r²SCAN": 0.9, "HSE06": 0.74, "DD-PBE0": 0.36, "HISS": 0.48, "HSE06, relaxed": 0.71}}, "stable_charge_at_the_conduction_edge,_before_any_hop": {"r²SCAN": "+1", "HSE06": "+1", "DD-PBE0": "+1", "HISS": "+1", "HSE06, relaxed": "+1"}, "those_methods_agree_on_it": true, "notes": ["In the first form at −1, the film doesn't go back once the defect is undone, but in r²SCAN stays 0.47 eV over where it began.", "In the second form at −1, the film doesn't go back once the defect is undone, but in r²SCAN stays 3.17 eV over where it began."], "note_on_the_runs": "A run of rough relaxations has up to four, with the time of all and the steps of the longest.", "run_times": ["rough r²SCAN relaxations of a search, in our DFT code, 32 runs (180 to 181 atoms): 55 to 963 s each on 8 vCPUs (AMD EPYC, Intel Xeon).", "relaxations with a learned potential, and not DFT, 2 runs (181 atoms): 6 to 7 s each on one shared H100.", "r²SCAN relaxation and single point, in our DFT code, 5 runs (180 to 181 atoms): 275 to 1,114 s each on 8 vCPUs (AMD EPYC, Intel Xeon).", "single points in HSE06, DD-PBE0, HISS, with the search for lower states, in our DFT code, 3 runs (180 to 181 atoms): 39 to 53 s each on one H200.", "HSE06 relaxation and single point, in our DFT code, 3 runs (180 to 181 atoms): 24 to 30 s each on one H200.", "r²SCAN force constants by finite differences, in our DFT code, 3 runs (181 atoms): 277 to 1,282 s each on 8 vCPUs (AMD EPYC, Intel Xeon).", "the molecule H₂ in each method, in our DFT code (2 atoms): 149 s on 8 vCPUs (AMD EPYC).", "rough r²SCAN relaxations of a search, in our DFT code, 26 runs (180 to 181 atoms): 248 to 2,486 s each on 4 vCPUs (AMD EPYC, Intel Xeon).", "single points in HSE06, DD-PBE0, HISS, with the search for lower states, in our DFT code (181 atoms): 45 s on one H100.", "HSE06 relaxation and single point, in our DFT code (181 atoms): 26 s on one H100.", "r²SCAN relaxation and single point, in our DFT code (180 atoms): 15 s on one H200.", "single points in r²SCAN, HSE06, DD-PBE0, HISS, with the search for lower states, in our DFT code (180 atoms): 165 s on one H100.", "single points in HSE06, with the search for lower states, in our DFT code (180 atoms): 39 s on one H200."]}